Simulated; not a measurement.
{"formula": "Nb5MoMn4", "space_group": "P4/mmm", "property": "optical response and colour of a metal", "method": {"name": "r²SCAN", "program": "dft", "known_error": "In our tests on 21 metals, its reflectance near 633 nm missed the measured one by 4 percentage points in the median, but by 19 to 28 in copper, TiN and AuAl₂, and in an earlier test by 38 in VN."}, "notes": ["The spectrum is that of independent particles, without local fields or spin–orbit coupling. The free electrons' damping isn't calculated, but taken as 0.1 eV. The transitions between bands are smeared by 0.1 eV, and their lifetimes, which would smooth peaks and dips, are left out.", "A reflectance is a flat surface's at normal incidence, and the colour is that of its mirror reflection in daylight. They and ε are means over polarisations. The film is free-standing and has that mean ε, and the sunlight is AM1.5G. The sphere is far smaller than the wavelength, and a value for a range is a mean over photon energy.", "The lowest plasmon is taken as the first energy at which ε₁ rises through zero with an ε₂ under 2, or under 5 if that zero is sharp. The strongest peak of energy loss can lie far higher. Over 8 eV ε₁ often grazes zero, so the plasmon can be many eV wide, and another zero could have counted. Its energy hasn't been tested against measurement."], "values": {"unscreened_plasma_energy_of_free_electrons_eV": 4.97, "least_unscreened_plasma_energy_over_polarisations_eV": 4.17, "polarisation_of_plasmon_and_onset": "across c", "lowest_plasmon_eV": 11.13, "interband_onset_eV": null, "reflectance_percent": {"450 nm": 62, "550 nm": 63, "633 nm": 64, "650 nm": 64}, "permittivity_at_633_nm": {"ε1": 4.3, "ε2": 44}, "interband_ε2": {"0.5 eV": 30, "0.75 eV": 22, "1 eV": 27, "1.25 eV": 36, "1.5 eV": 45, "2 eV": 42, "3 eV": 26, "5 eV": 17}, "colour_CIELAB": {"L*": 84, "a*": 0, "b*": 1, "C*": 1}, "sunlight_absorbed_by_an_opaque_piece_percent": 38, "daylight_through_a_10_nm_film_percent": 10, "width_of_hyperbolic_range_eV": 0.0, "absorption_of_a_small_sphere_in_water_um2_per_um3": {"400 to 700 nm": 7.9, "700 to 1350 nm": 2.6}, "mean_interband_ε2_from_800_to_2500_nm": 31}, "structure": {"cell": {"a": 3.086, "c": 15.474}, "sites": [["Nb", "1a", 0, 0, 0], ["Nb", "2g", 0, 0, 0.1964], ["Nb", "2g", 0, 0, 0.3935], ["Mo", "1d", 0.5, 0.5, 0.5], ["Mn", "2h", 0.5, 0.5, 0.0979], ["Mn", "2h", 0.5, 0.5, 0.2936]], "relaxed_in": "r²SCAN", "starting_structure": "a calculated one from the Alexandria database"}, "ground_state": {"method": "r²SCAN", "program": "dft", "energy_above_hull_meV_per_atom": 87, "magnetic_order": "none"}, "notes_on_the_results": {"notes": ["The free electrons' plasma energy is 4.97 eV (5.3 across c and 4.2 along c). The plasmon is given for light polarised across c, where the crystal conducts best. That polarisation's ε₁ first rises through zero at 0.78 eV, but with an ε₂ of 24 that is too damped to count as a plasmon. The lowest zero that is sharp, or has little loss, is the plasmon at 11.13 eV.", "Up to 8 eV, the mean ε₂ of the transitions between bands has a local peak of 49 at 1.7 eV. For light polarised across c, the ε₂ of the transitions between bands is already over 1 at 0.3 eV, the lowest energy that is looked at, so no onset is given. A clear window, in which it stays under 1 just above the plasmon, is looked for only where the plasmon lies under 5 eV.", "At 633 nm, depending on the polarisation, it reflects 63% across c and 66% along c, a contrast of 3 points.", "The absorption of a small sphere of it in water has no strong, clear peak between 0.5 and 5 eV, but rises to 25 μm² per μm³ by 5 eV. The sphere's plasmon needs ε₁ near −3.5 and a small ε₂.", "From 2.25 eV to 2.38 eV, ε₁ is negative for one polarisation and positive for another, and that is the widest of several such stretches. But to count as hyperbolic it has to be larger in size than ε₂ in both, and no such range is 0.05 eV wide. Within that stretch it comes nearest at 2.27 eV, where ε is −0.66 + 38i across c and 0.42 + 36i along c."]}, "run_times": {"this_property": ["r²SCAN single point with independent-particle optics (10 atoms, 392 k-points, 167 bands, k·p interpolation between the k-points): 2.9 min on 4 vCPUs (AMD EPYC)."]}}